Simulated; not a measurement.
{"formula": "CuI", "space_group": "P-3m1", "property": "lattice thermal conductivity", "of": {"temperature_K": 600}, "method": {"name": "the phonons' Boltzmann equation with three-phonon, four-phonon and isotope scattering, and wave-like tunnelling between branches, on forces from r²SCAN+rVV10", "program": "The DFT code, phono3py 4.13 and FourPhonon 1.3, with our own scripts for the force constants", "known_error": "In our tests near 300 K, some in PBEsol, crystals that were too anharmonic for this method or had imaginary modes came out at 0.3 to 4 times the measured value."}, "notes": ["Wavevectors q are in the reciprocal axes of the conventional cell.", "The values leave out spin–orbit coupling.", "The remaining notes are on the crystal's structure and ground state.", "r²SCAN binds monovalent Cu in halides too weakly against divalent Cu and the metal, by 0.3 to 0.5 eV for each Cu atom in our tests against measurement. So it makes the real CuCl, CuBr and CuI unstable, and halides with less Cu too stable.", "r²SCAN+rVV10 puts Cu's and Ag's filled d levels too high, so such a compound's gap is typically 1 to 2 eV too narrow, and can close.", "With spin–orbit coupling a gap in r²SCAN+rVV10 is usually too narrow, so it needn't be nearer the real one than the gap without."], "caution": "Some of these results are doubtful; see the notes after them.", "values": {"conductivity_W_per_m_K": null}, "structure": {"cell": {"a": 4.095, "c": 7.211}, "sites": [["Cu", "2d", "1/3", "2/3", 0.0927], ["I", "2d", "1/3", "2/3", 0.7356]], "relaxed_in": "r²SCAN+rVV10", "starting_structure": "a calculated one from the Open Quantum Materials Database"}, "ground_state": {"method": "r²SCAN+rVV10", "program": "dft", "energy_above_hull_meV_per_atom": 13, "magnetic_order": "none"}, "notes_on_the_results": {"notes": ["The conductivity isn't settled, since in displacements as large as thermal motion's at 600 K the cubic forces are 42.4% of the harmonic ones, and we trust force constants of the lattice at rest only up to 30%. The fitted force constants give no imaginary phonon.", "Its phonons' widths are on average 66.5% of their frequencies, counting none as over 100%, where we trust this perturbation theory only up to 8%. Without four-phonon scattering, whose calculated rates are unsure once they are so high, the mean width would be 31.7%. Much of the heat would pass by tunnelling between modes, which this method overestimates in a crystal of weakly bound layers, chains or molecules. The solution itself came to 0.29 W/(m K), as a mean over directions. That and the figures below may be far off, and count as no values. In our tests, crystals that were too anharmonic mostly came out at 0.4 to 0.9 times their measured conductivities, but CuI at 4 times. The force constants were fitted to the forces in 108 randomly displaced supercells, with Born charges found by perturbation theory with r²SCAN.", "By direction, the solution came to 0.29 W/(m K) in the plane of a and b, and 0.28 along c. The lowest isn't settled, since much of it is tunnelling between modes, which this method overestimates across weakly bound layers or chains.", "The heat capacity is 1.57 MJ/(m³ K). In displacements as large as classical thermal motion's, the cubic forces are 42% of the harmonic ones. The strongest bonds set that figure, which says little of a loosely held atom. Over all the modes, most of which carry little heat, the phonons' widths are on average 66.5% of their frequencies, and would be 31.7% without four-phonon scattering. Four-phonon collisions make 51% of the scattering of those that carry the heat.", "Half of the heat is carried by phonons below 18 cm⁻¹, and nine tenths below 47, in a spectrum that reaches 177 and whose widest gap runs from 135 to 154. Half is carried by free paths of over 6.9 nm, in modes that hold 0.35% of the heat capacity. Half is carried by phonons that are faster than 1.5 km/s, and half by those that live longer than 4.1 ps. These medians follow whichever modes still carry the heat, so more scattering can raise them.", "By frequency, in steps of 10 cm⁻¹ from zero, the shares of the heat are 17, 37, 22, 9, 6, 2, 1, 0, 0 and 1%, with 4% above 100. By branch, counted from the lowest at each wavevector, the first 6 carry 23, 47, 19, 3, 1 and 1%, and the other 6 together 4%.", "These are the 8 modes with the largest shares of the heat on this mesh of 3,971 wavevectors, each with its number of equivalent wavevectors, its frequency, speed and lifetime, and their joint share: branch 2 at q = (1/19, 0, 0), ×6, 8 cm⁻¹, 1.6 km/s, 29 ps, 6.1%; branch 3 at q = (1/19, 0, 0), ×6, 15 cm⁻¹, 3.1 km/s, 6.5 ps, 5.1%; branch 1 at q = (1/19, 0, 1/11), ×6, 9 cm⁻¹, 1.5 km/s, 24 ps, 3.7%; branch 3 at q = (0, 1/19, 1/11), ×6, 16 cm⁻¹, 2.9 km/s, 6.6 ps, 3.7%; branch 2 at q = (1/19, 1/19, 0), ×6, 14 cm⁻¹, 1.7 km/s, 20 ps, 3.4%; branch 2 at q = (1/19, 1/19, 1/11), ×12, 15 cm⁻¹, 1.6 km/s, 10 ps, 3.0%; branch 3 at q = (0, 0, 1/11), ×2, 10 cm⁻¹, 2.3 km/s, 21 ps, 2.7%; branch 2 at q = (1/19, 0, 1/11), ×6, 10 cm⁻¹, 1.8 km/s, 11 ps, 2.5%. The modes nearest Γ also stand for the longer waves that the mesh misses, so their shares, and those of the lowest frequencies, depend on the mesh. The four-phonon rates are sampled at random, so the lifetime and share of a mode that is scattered mostly that way can be far off.", "It would be 79% higher without four-phonon scattering, the same with one isotope of each element, and the same by relaxation times, which treat every collision as resisting the flow. Tunnelling between modes gives 52% of it, or 0.15 W/(m K), which is left out of the shares of the heat above. Our own correction for the longest sound waves, which phono3py's mesh samples poorly, gives 6% of the conductivity. In grains of 100 nm, whose walls scatter every phonon, it is 0.27 W/(m K), or 93% as much. That includes 0.15 W/(m K) of tunnelling, which was calculated again with the walls' scattering added to the modes' widths. Of the heat in those grains, tunnelling aside, half is carried below 21 cm⁻¹ and nine tenths below 49, and the lowest three branches carry 88%. Tunnelling isn't calculated again for the mean values without four-phonon scattering and with one isotope of each element, but is held at 0.15 W/(m K).", "By the fitted force constants, the lowest optical mode at Γ is 32 cm⁻¹, moving the atoms mostly perpendicular to c, with 68% of its kinetic energy on I and 32% on Cu; and the lowest mode of the waves that double the cell, at A, is 17 cm⁻¹, moving the atoms mostly perpendicular to c, with 65% of its kinetic energy on I and 35% on Cu. Under 40 cm⁻¹ the fit can be off by tens of cm⁻¹, and can hide a weak instability. A mode can be low because its atoms are heavy, so these shares needn't show which atom is held most loosely.", "At 600 K its phonons are strongly damped. Heat then also shifts their frequencies, which is left out, and can change the value by a third or more.", "A separate calculation of its harmonic spectrum, by frozen waves, found no imaginary mode at its own wavevectors."]}, "run_times": {"this_property": ["Drawing of randomly displaced supercells: 1 s on 4 vCPUs (Intel Xeon).", "r²SCAN+rVV10 single point, 90 runs: from 8 s (16 atoms, 2×2×2 k-mesh) to 26 s (28 atoms, 2×2×2 k-mesh) on 4 vCPUs (AMD EPYC), summing to 22 min.", "r²SCAN+rVV10 single point, 22 runs (32 atoms): from 6 s (2×2×2 k-mesh) to 14 s (12 k-points) on 16 vCPUs (AMD EPYC), summing to 3.5 min.", "r²SCAN DFPT permittivity and Born charges with their ground state (4 atoms, 196 k-points, further k-points of its own for the field's response): 31 s on 4 vCPUs (AMD EPYC).", "phono3py and FourPhonon, phonon Boltzmann transport with three-phonon scattering and randomly sampled four-phonon processes, after a fit of force constants to given forces (4 atoms, 3,971 three-phonon q-points): 6.6 min on 16 vCPUs (Intel Xeon).", "Together these used 4.2 vCPU-hours."]}}